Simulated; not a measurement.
{"series": "A molecule breaks one of a surface atom's bonds (the etchant: HF; the surface: Si(111), with one H on each top Si atom; the site: 1; the bond: to *Si (a back bond); the atom's end groups: F; the atom's bonds to the solid: 3)", "what_changes": "the proton's relay", "about": "These values are gathered from the members' own records, and the series may have further members that aren't given here. A pair of members is compared in the methods that have both. The methods disagree on it if two put it in opposite orders, each by more than any stated margin, and it's otherwise too close to tell if one is within that margin. Signs are counted likewise. A percentage is null where the mean size is within the margin. Agreement between methods doesn't show that they're right.", "quantities": [{"quantity": "the barrier from the lowest earlier minimum on the surface to the saddle, in eV", "methods_and_checks": [{"for": ["HF", "NH₃", "none"], "about": "Plane-wave PAW DFT on slabs in the DFT code, with no zero-point terms. A learned potential proposed the structures, r²SCAN+rVV10 converged them, and any other method is a single point on those. Where 17 saddles from the same search were set against experiments, mostly for small molecules on silicon and metals, r²SCAN+rVV10's energy from the gas was off by 0.38 eV on average (70% of their mean size), and too low in 16. Against seven measured activation energies of eliminations from silanes, halodisilanes and germanes in the gas, r²SCAN+rVV10 with zero-point terms was off by 0.18 eV on average (8%), and missed our mark on the changes between like reactions (0.28 eV off, or about 100% of their mean size). On those molecules ωB97M-V (7%) and CCSD(T) (5%) met our marks. The highest step of one atom's removal didn't predict the measured activation energies of eight whole etches of Si and SiO₂, and missed our mark. Three of those, all by halogens or their atoms, had a stage for which no path to a stable product was found, and the other five were off by 0.8 eV on average (about 80%). RPBE has no dispersion term, so can put a state that dispersion binds, as it does a large adsorbed molecule, far too high. The methods' agreement is therefore also counted without it. A value “on a cluster” is a hybrid's on the slab, corrected to the named method on a cluster that is cut from it, and so isn't independent of that hybrid's."}, {"for": ["H₂O"], "about": "Plane-wave PAW DFT on slabs in the DFT code, with no zero-point terms. A learned potential proposed the structures, r²SCAN+rVV10 converged them, and any other method is a single point on those. Where 17 saddles from the same search were set against experiments, mostly for small molecules on silicon and metals, r²SCAN+rVV10's energy from the gas was off by 0.38 eV on average (70% of their mean size), and too low in 16. Against seven measured activation energies of eliminations from silanes, halodisilanes and germanes in the gas, r²SCAN+rVV10 with zero-point terms was off by 0.18 eV on average (8%), and missed our mark on the changes between like reactions (0.28 eV off, or about 100% of their mean size). On those molecules ωB97M-V (7%) and CCSD(T) (5%) met our marks. The highest step of one atom's removal didn't predict the measured activation energies of eight whole etches of Si and SiO₂, and missed our mark. Three of those, all by halogens or their atoms, had a stage for which no path to a stable product was found, and the other five were off by 0.8 eV on average (about 80%). RPBE has no dispersion term, so can put a state that dispersion binds, as it does a large adsorbed molecule, far too high. The methods' agreement is therefore also counted without it."}], "members": [{"member": "HF", "note": "On its path the second molecule reacts by itself, and relays no proton, and the first only takes its place afterwards.", "r²SCAN+rVV10": 1.88, "CCSD(T) on a cluster": 2.26, "HSE06-D3(BJ)": 2.14, "rev-vdW-DF2": 1.81, "RPBE": 2.09, "ωB97M-V": 2.12}, {"member": "H₂O", "note": "Its own record lists a doubt.", "r²SCAN+rVV10": 1.84, "HSE06-D3(BJ)": 2.16, "rev-vdW-DF2": 1.83, "RPBE": 2.28, "ωB97M-V": 2.18}, {"member": "NH₃", "note": "Only a later part of the step has a saddle."}, {"member": "none", "r²SCAN+rVV10": 1.75, "CCSD(T) on a cluster": 2.16, "HSE06-D3(BJ)": 1.99, "rev-vdW-DF2": 1.75, "RPBE": 1.98, "ωB97M-V": 2.0}], "agreement": {"margin": 0.03, "all methods but CCSD(T) on a cluster and RPBE": {"on_each_member's_sign": {"agree": 3, "disagree": 0}, "on_each_pair's_order": {"agree": 2, "disagree": 1}}, "all methods": {"on_each_member's_sign": {"agree": 3, "disagree": 0}, "on_each_pair's_order": {"agree": 2, "disagree": 1}}, "HSE06-D3(BJ) against r²SCAN+rVV10": {"on_each_member's_sign": {"agree": 3, "disagree": 0}, "on_each_pair's_order": {"agree": 2, "disagree": 0, "too_close_to_tell": 1}, "mean_difference": 0.273, "mean_absolute_difference_as_percent_of_the_mean_size": 15.0, "mean_absolute_difference_in_changes_between_members_as_percent_of_their_mean_size": 61.5}, "rev-vdW-DF2 against r²SCAN+rVV10": {"on_each_member's_sign": {"agree": 3, "disagree": 0}, "on_each_pair's_order": {"agree": 2, "disagree": 0, "too_close_to_tell": 1}, "mean_difference": -0.0267, "mean_absolute_difference_as_percent_of_the_mean_size": 1.5, "mean_absolute_difference_in_changes_between_members_as_percent_of_their_mean_size": 53.8}, "ωB97M-V against r²SCAN+rVV10": {"on_each_member's_sign": {"agree": 3, "disagree": 0}, "on_each_pair's_order": {"agree": 2, "disagree": 1}, "mean_difference": 0.277, "mean_absolute_difference_as_percent_of_the_mean_size": 15.2, "mean_absolute_difference_in_changes_between_members_as_percent_of_their_mean_size": 76.9}, "RPBE against r²SCAN+rVV10": {"on_each_member's_sign": {"agree": 3, "disagree": 0}, "on_each_pair's_order": {"agree": 2, "disagree": 1}, "mean_difference": 0.293, "mean_absolute_difference_as_percent_of_the_mean_size": 16.1, "mean_absolute_difference_in_changes_between_members_as_percent_of_their_mean_size": 176.9}, "CCSD(T) on a cluster against r²SCAN+rVV10": {"on_each_member's_sign": {"agree": 2, "disagree": 0}, "on_each_pair's_order": {"agree": 1, "disagree": 0}, "mean_difference": 0.395, "mean_absolute_difference_as_percent_of_the_mean_size": 21.8, "mean_absolute_difference_in_changes_between_members_as_percent_of_their_mean_size": 23.1}}}, {"quantity": "the largest rise on the whole way from the reactants to the products, any desorption included, in eV", "methods_and_checks": [{"for": ["HF", "NH₃", "none"], "about": "Plane-wave PAW DFT on slabs in the DFT code, with no zero-point terms. A learned potential proposed the structures, r²SCAN+rVV10 converged them, and any other method is a single point on those. Where 17 saddles from the same search were set against experiments, mostly for small molecules on silicon and metals, r²SCAN+rVV10's energy from the gas was off by 0.38 eV on average (70% of their mean size), and too low in 16. Against seven measured activation energies of eliminations from silanes, halodisilanes and germanes in the gas, r²SCAN+rVV10 with zero-point terms was off by 0.18 eV on average (8%), and missed our mark on the changes between like reactions (0.28 eV off, or about 100% of their mean size). On those molecules ωB97M-V (7%) and CCSD(T) (5%) met our marks. The highest step of one atom's removal didn't predict the measured activation energies of eight whole etches of Si and SiO₂, and missed our mark. Three of those, all by halogens or their atoms, had a stage for which no path to a stable product was found, and the other five were off by 0.8 eV on average (about 80%). RPBE has no dispersion term, so can put a state that dispersion binds, as it does a large adsorbed molecule, far too high. The methods' agreement is therefore also counted without it. A value “on a cluster” is a hybrid's on the slab, corrected to the named method on a cluster that is cut from it, and so isn't independent of that hybrid's."}, {"for": ["H₂O"], "about": "Plane-wave PAW DFT on slabs in the DFT code, with no zero-point terms. A learned potential proposed the structures, r²SCAN+rVV10 converged them, and any other method is a single point on those. Where 17 saddles from the same search were set against experiments, mostly for small molecules on silicon and metals, r²SCAN+rVV10's energy from the gas was off by 0.38 eV on average (70% of their mean size), and too low in 16. Against seven measured activation energies of eliminations from silanes, halodisilanes and germanes in the gas, r²SCAN+rVV10 with zero-point terms was off by 0.18 eV on average (8%), and missed our mark on the changes between like reactions (0.28 eV off, or about 100% of their mean size). On those molecules ωB97M-V (7%) and CCSD(T) (5%) met our marks. The highest step of one atom's removal didn't predict the measured activation energies of eight whole etches of Si and SiO₂, and missed our mark. Three of those, all by halogens or their atoms, had a stage for which no path to a stable product was found, and the other five were off by 0.8 eV on average (about 80%). RPBE has no dispersion term, so can put a state that dispersion binds, as it does a large adsorbed molecule, far too high. The methods' agreement is therefore also counted without it."}], "members": [{"member": "HF", "note": "On its path the second molecule reacts by itself, and relays no proton, and the first only takes its place afterwards.", "r²SCAN+rVV10": 1.88, "CCSD(T) on a cluster": 2.26, "HSE06-D3(BJ)": 2.14, "rev-vdW-DF2": 1.81, "RPBE": 2.09, "ωB97M-V": 2.12}, {"member": "H₂O", "note": "Its own record lists a doubt.", "r²SCAN+rVV10": 1.84, "HSE06-D3(BJ)": 2.16, "rev-vdW-DF2": 1.83, "RPBE": 2.28, "ωB97M-V": 2.18}, {"member": "NH₃", "note": "Only a later part of the step has a saddle."}, {"member": "none", "r²SCAN+rVV10": 1.75, "CCSD(T) on a cluster": 2.16, "HSE06-D3(BJ)": 1.99, "rev-vdW-DF2": 1.75, "RPBE": 1.98, "ωB97M-V": 2.0}], "agreement": {"margin": 0.03, "all methods but CCSD(T) on a cluster and RPBE": {"on_each_member's_sign": {"agree": 3, "disagree": 0}, "on_each_pair's_order": {"agree": 2, "disagree": 1}}, "all methods": {"on_each_member's_sign": {"agree": 3, "disagree": 0}, "on_each_pair's_order": {"agree": 2, "disagree": 1}}, "HSE06-D3(BJ) against r²SCAN+rVV10": {"on_each_member's_sign": {"agree": 3, "disagree": 0}, "on_each_pair's_order": {"agree": 2, "disagree": 0, "too_close_to_tell": 1}, "mean_difference": 0.273, "mean_absolute_difference_as_percent_of_the_mean_size": 15.0, "mean_absolute_difference_in_changes_between_members_as_percent_of_their_mean_size": 61.5}, "rev-vdW-DF2 against r²SCAN+rVV10": {"on_each_member's_sign": {"agree": 3, "disagree": 0}, "on_each_pair's_order": {"agree": 2, "disagree": 0, "too_close_to_tell": 1}, "mean_difference": -0.0267, "mean_absolute_difference_as_percent_of_the_mean_size": 1.5, "mean_absolute_difference_in_changes_between_members_as_percent_of_their_mean_size": 53.8}, "ωB97M-V against r²SCAN+rVV10": {"on_each_member's_sign": {"agree": 3, "disagree": 0}, "on_each_pair's_order": {"agree": 2, "disagree": 1}, "mean_difference": 0.277, "mean_absolute_difference_as_percent_of_the_mean_size": 15.2, "mean_absolute_difference_in_changes_between_members_as_percent_of_their_mean_size": 76.9}, "RPBE against r²SCAN+rVV10": {"on_each_member's_sign": {"agree": 3, "disagree": 0}, "on_each_pair's_order": {"agree": 2, "disagree": 1}, "mean_difference": 0.293, "mean_absolute_difference_as_percent_of_the_mean_size": 16.1, "mean_absolute_difference_in_changes_between_members_as_percent_of_their_mean_size": 176.9}, "CCSD(T) on a cluster against r²SCAN+rVV10": {"on_each_member's_sign": {"agree": 2, "disagree": 0}, "on_each_pair's_order": {"agree": 1, "disagree": 0}, "mean_difference": 0.395, "mean_absolute_difference_as_percent_of_the_mean_size": 21.8, "mean_absolute_difference_in_changes_between_members_as_percent_of_their_mean_size": 23.1}}}, {"quantity": "the saddle's energy from the gas, in eV", "methods_and_checks": [{"for": ["HF", "NH₃", "none"], "about": "Plane-wave PAW DFT on slabs in the DFT code, with no zero-point terms. A learned potential proposed the structures, r²SCAN+rVV10 converged them, and any other method is a single point on those. Where 17 saddles from the same search were set against experiments, mostly for small molecules on silicon and metals, r²SCAN+rVV10's energy from the gas was off by 0.38 eV on average (70% of their mean size), and too low in 16. Against seven measured activation energies of eliminations from silanes, halodisilanes and germanes in the gas, r²SCAN+rVV10 with zero-point terms was off by 0.18 eV on average (8%), and missed our mark on the changes between like reactions (0.28 eV off, or about 100% of their mean size). On those molecules ωB97M-V (7%) and CCSD(T) (5%) met our marks. The highest step of one atom's removal didn't predict the measured activation energies of eight whole etches of Si and SiO₂, and missed our mark. Three of those, all by halogens or their atoms, had a stage for which no path to a stable product was found, and the other five were off by 0.8 eV on average (about 80%). RPBE has no dispersion term, so can put a state that dispersion binds, as it does a large adsorbed molecule, far too high. The methods' agreement is therefore also counted without it. A value “on a cluster” is a hybrid's on the slab, corrected to the named method on a cluster that is cut from it, and so isn't independent of that hybrid's."}, {"for": ["H₂O"], "about": "Plane-wave PAW DFT on slabs in the DFT code, with no zero-point terms. A learned potential proposed the structures, r²SCAN+rVV10 converged them, and any other method is a single point on those. Where 17 saddles from the same search were set against experiments, mostly for small molecules on silicon and metals, r²SCAN+rVV10's energy from the gas was off by 0.38 eV on average (70% of their mean size), and too low in 16. Against seven measured activation energies of eliminations from silanes, halodisilanes and germanes in the gas, r²SCAN+rVV10 with zero-point terms was off by 0.18 eV on average (8%), and missed our mark on the changes between like reactions (0.28 eV off, or about 100% of their mean size). On those molecules ωB97M-V (7%) and CCSD(T) (5%) met our marks. The highest step of one atom's removal didn't predict the measured activation energies of eight whole etches of Si and SiO₂, and missed our mark. Three of those, all by halogens or their atoms, had a stage for which no path to a stable product was found, and the other five were off by 0.8 eV on average (about 80%). RPBE has no dispersion term, so can put a state that dispersion binds, as it does a large adsorbed molecule, far too high. The methods' agreement is therefore also counted without it."}], "members": [{"member": "HF", "note": "On its path the second molecule reacts by itself, and relays no proton, and the first only takes its place afterwards.", "r²SCAN+rVV10": 1.15, "CCSD(T) on a cluster": 1.64, "HSE06-D3(BJ)": 1.49, "rev-vdW-DF2": 1.16, "RPBE": 1.84, "ωB97M-V": 1.44}, {"member": "H₂O", "note": "Its own record lists a doubt.", "r²SCAN+rVV10": 1.02, "HSE06-D3(BJ)": 1.4, "rev-vdW-DF2": 1.07, "RPBE": 1.93, "ωB97M-V": 1.42}, {"member": "NH₃", "note": "Only a later part of the step has a saddle."}, {"member": "none", "r²SCAN+rVV10": 1.46, "CCSD(T) on a cluster": 1.9, "HSE06-D3(BJ)": 1.71, "rev-vdW-DF2": 1.48, "RPBE": 1.89, "ωB97M-V": 1.73}], "agreement": {"margin": 0.03, "all methods but CCSD(T) on a cluster and RPBE": {"on_each_member's_sign": {"agree": 3, "disagree": 0}, "on_each_pair's_order": {"agree": 2, "disagree": 0, "too_close_to_tell": 1}}, "all methods": {"on_each_member's_sign": {"agree": 3, "disagree": 0}, "on_each_pair's_order": {"agree": 1, "disagree": 2}}, "HSE06-D3(BJ) against r²SCAN+rVV10": {"on_each_member's_sign": {"agree": 3, "disagree": 0}, "on_each_pair's_order": {"agree": 3, "disagree": 0}, "mean_difference": 0.323, "mean_absolute_difference_as_percent_of_the_mean_size": 26.7, "mean_absolute_difference_in_changes_between_members_as_percent_of_their_mean_size": 29.5}, "rev-vdW-DF2 against r²SCAN+rVV10": {"on_each_member's_sign": {"agree": 3, "disagree": 0}, "on_each_pair's_order": {"agree": 3, "disagree": 0}, "mean_difference": 0.0267, "mean_absolute_difference_as_percent_of_the_mean_size": 2.2, "mean_absolute_difference_in_changes_between_members_as_percent_of_their_mean_size": 9.1}, "ωB97M-V against r²SCAN+rVV10": {"on_each_member's_sign": {"agree": 3, "disagree": 0}, "on_each_pair's_order": {"agree": 2, "disagree": 0, "too_close_to_tell": 1}, "mean_difference": 0.32, "mean_absolute_difference_as_percent_of_the_mean_size": 26.4, "mean_absolute_difference_in_changes_between_members_as_percent_of_their_mean_size": 29.5}, "RPBE against r²SCAN+rVV10": {"on_each_member's_sign": {"agree": 3, "disagree": 0}, "on_each_pair's_order": {"agree": 1, "disagree": 2}, "mean_difference": 0.677, "mean_absolute_difference_as_percent_of_the_mean_size": 55.9, "mean_absolute_difference_in_changes_between_members_as_percent_of_their_mean_size": 109.1}, "CCSD(T) on a cluster against r²SCAN+rVV10": {"on_each_member's_sign": {"agree": 2, "disagree": 0}, "on_each_pair's_order": {"agree": 1, "disagree": 0}, "mean_difference": 0.465, "mean_absolute_difference_as_percent_of_the_mean_size": 35.6, "mean_absolute_difference_in_changes_between_members_as_percent_of_their_mean_size": 16.1}}}, {"quantity": "the adsorption energy, in eV", "methods_and_checks": [{"for": ["HF", "NH₃", "none"], "about": "Plane-wave PAW DFT on slabs in the DFT code, with no zero-point terms. A learned potential proposed the structures, r²SCAN+rVV10 converged them, and any other method is a single point on those. Where 17 saddles from the same search were set against experiments, mostly for small molecules on silicon and metals, r²SCAN+rVV10's energy from the gas was off by 0.38 eV on average (70% of their mean size), and too low in 16. Against seven measured activation energies of eliminations from silanes, halodisilanes and germanes in the gas, r²SCAN+rVV10 with zero-point terms was off by 0.18 eV on average (8%), and missed our mark on the changes between like reactions (0.28 eV off, or about 100% of their mean size). On those molecules ωB97M-V (7%) and CCSD(T) (5%) met our marks. The highest step of one atom's removal didn't predict the measured activation energies of eight whole etches of Si and SiO₂, and missed our mark. Three of those, all by halogens or their atoms, had a stage for which no path to a stable product was found, and the other five were off by 0.8 eV on average (about 80%). RPBE has no dispersion term, so can put a state that dispersion binds, as it does a large adsorbed molecule, far too high. The methods' agreement is therefore also counted without it. A value “on a cluster” is a hybrid's on the slab, corrected to the named method on a cluster that is cut from it, and so isn't independent of that hybrid's."}, {"for": ["H₂O"], "about": "Plane-wave PAW DFT on slabs in the DFT code, with no zero-point terms. A learned potential proposed the structures, r²SCAN+rVV10 converged them, and any other method is a single point on those. Where 17 saddles from the same search were set against experiments, mostly for small molecules on silicon and metals, r²SCAN+rVV10's energy from the gas was off by 0.38 eV on average (70% of their mean size), and too low in 16. Against seven measured activation energies of eliminations from silanes, halodisilanes and germanes in the gas, r²SCAN+rVV10 with zero-point terms was off by 0.18 eV on average (8%), and missed our mark on the changes between like reactions (0.28 eV off, or about 100% of their mean size). On those molecules ωB97M-V (7%) and CCSD(T) (5%) met our marks. The highest step of one atom's removal didn't predict the measured activation energies of eight whole etches of Si and SiO₂, and missed our mark. Three of those, all by halogens or their atoms, had a stage for which no path to a stable product was found, and the other five were off by 0.8 eV on average (about 80%). RPBE has no dispersion term, so can put a state that dispersion binds, as it does a large adsorbed molecule, far too high. The methods' agreement is therefore also counted without it."}], "members": [{"member": "HF", "note": "On its path the second molecule reacts by itself, and relays no proton, and the first only takes its place afterwards.", "r²SCAN+rVV10": -0.73, "CCSD(T) on a cluster": -0.62, "HSE06-D3(BJ)": -0.65, "rev-vdW-DF2": -0.65, "RPBE": -0.25, "ωB97M-V": -0.67}, {"member": "H₂O", "note": "Its own record lists a doubt.", "r²SCAN+rVV10": -0.81, "HSE06-D3(BJ)": -0.76, "rev-vdW-DF2": -0.76, "RPBE": -0.35, "ωB97M-V": -0.76}, {"member": "NH₃", "note": "Its own record lists a doubt. Its path starts with one bond already parted, for which no saddle was located.", "r²SCAN+rVV10": -0.96, "CCSD(T) on a cluster": -0.84, "HSE06-D3(BJ)": -0.92, "rev-vdW-DF2": -0.92, "RPBE": -0.5, "ωB97M-V": -0.88}, {"member": "none", "r²SCAN+rVV10": -0.29, "CCSD(T) on a cluster": -0.26, "HSE06-D3(BJ)": -0.27, "rev-vdW-DF2": -0.27, "RPBE": -0.09, "ωB97M-V": -0.27}], "agreement": {"margin": 0.03, "all methods but CCSD(T) on a cluster and RPBE": {"on_each_member's_sign": {"agree": 4, "disagree": 0}, "on_each_pair's_order": {"agree": 6, "disagree": 0}}, "all methods": {"on_each_member's_sign": {"agree": 4, "disagree": 0}, "on_each_pair's_order": {"agree": 6, "disagree": 0}}, "HSE06-D3(BJ) against r²SCAN+rVV10": {"on_each_member's_sign": {"agree": 4, "disagree": 0}, "on_each_pair's_order": {"agree": 6, "disagree": 0}, "mean_difference": 0.0475, "mean_absolute_difference_as_percent_of_the_mean_size": 6.8, "mean_absolute_difference_in_changes_between_members_as_percent_of_their_mean_size": 9.1}, "rev-vdW-DF2 against r²SCAN+rVV10": {"on_each_member's_sign": {"agree": 4, "disagree": 0}, "on_each_pair's_order": {"agree": 6, "disagree": 0}, "mean_difference": 0.0475, "mean_absolute_difference_as_percent_of_the_mean_size": 6.8, "mean_absolute_difference_in_changes_between_members_as_percent_of_their_mean_size": 9.1}, "ωB97M-V against r²SCAN+rVV10": {"on_each_member's_sign": {"agree": 4, "disagree": 0}, "on_each_pair's_order": {"agree": 6, "disagree": 0}, "mean_difference": 0.0525, "mean_absolute_difference_as_percent_of_the_mean_size": 7.5, "mean_absolute_difference_in_changes_between_members_as_percent_of_their_mean_size": 9.1}, "RPBE against r²SCAN+rVV10": {"on_each_member's_sign": {"agree": 4, "disagree": 0}, "on_each_pair's_order": {"agree": 6, "disagree": 0}, "mean_difference": 0.4, "mean_absolute_difference_as_percent_of_the_mean_size": 57.3, "mean_absolute_difference_in_changes_between_members_as_percent_of_their_mean_size": 40.2}, "CCSD(T) on a cluster against r²SCAN+rVV10": {"on_each_member's_sign": {"agree": 3, "disagree": 0}, "on_each_pair's_order": {"agree": 3, "disagree": 0}, "mean_difference": 0.0867, "mean_absolute_difference_as_percent_of_the_mean_size": 13.1, "mean_absolute_difference_in_changes_between_members_as_percent_of_their_mean_size": 13.4}}}, {"quantity": "the reaction energy, in eV", "methods_and_checks": [{"for": ["HF", "NH₃", "none"], "about": "Plane-wave PAW DFT on slabs in the DFT code, with no zero-point terms. A learned potential proposed the structures, r²SCAN+rVV10 converged them, and any other method is a single point on those. Where 17 saddles from the same search were set against experiments, mostly for small molecules on silicon and metals, r²SCAN+rVV10's energy from the gas was off by 0.38 eV on average (70% of their mean size), and too low in 16. Against seven measured activation energies of eliminations from silanes, halodisilanes and germanes in the gas, r²SCAN+rVV10 with zero-point terms was off by 0.18 eV on average (8%), and missed our mark on the changes between like reactions (0.28 eV off, or about 100% of their mean size). On those molecules ωB97M-V (7%) and CCSD(T) (5%) met our marks. The highest step of one atom's removal didn't predict the measured activation energies of eight whole etches of Si and SiO₂, and missed our mark. Three of those, all by halogens or their atoms, had a stage for which no path to a stable product was found, and the other five were off by 0.8 eV on average (about 80%). RPBE has no dispersion term, so can put a state that dispersion binds, as it does a large adsorbed molecule, far too high. The methods' agreement is therefore also counted without it. A value “on a cluster” is a hybrid's on the slab, corrected to the named method on a cluster that is cut from it, and so isn't independent of that hybrid's. A relay comes back unchanged, so it can't change this energy. Any differences here only show which forms of the surface and the product each case's search found."}, {"for": ["H₂O"], "about": "Plane-wave PAW DFT on slabs in the DFT code, with no zero-point terms. A learned potential proposed the structures, r²SCAN+rVV10 converged them, and any other method is a single point on those. Where 17 saddles from the same search were set against experiments, mostly for small molecules on silicon and metals, r²SCAN+rVV10's energy from the gas was off by 0.38 eV on average (70% of their mean size), and too low in 16. Against seven measured activation energies of eliminations from silanes, halodisilanes and germanes in the gas, r²SCAN+rVV10 with zero-point terms was off by 0.18 eV on average (8%), and missed our mark on the changes between like reactions (0.28 eV off, or about 100% of their mean size). On those molecules ωB97M-V (7%) and CCSD(T) (5%) met our marks. The highest step of one atom's removal didn't predict the measured activation energies of eight whole etches of Si and SiO₂, and missed our mark. Three of those, all by halogens or their atoms, had a stage for which no path to a stable product was found, and the other five were off by 0.8 eV on average (about 80%). RPBE has no dispersion term, so can put a state that dispersion binds, as it does a large adsorbed molecule, far too high. The methods' agreement is therefore also counted without it. A relay comes back unchanged, so it can't change this energy. Any differences here only show which forms of the surface and the product each case's search found."}], "members": [{"member": "HF", "note": "On its path the second molecule reacts by itself, and relays no proton, and the first only takes its place afterwards.", "r²SCAN+rVV10": -0.63, "CCSD(T) on a cluster": -0.54, "HSE06-D3(BJ)": -0.41, "rev-vdW-DF2": -0.49, "RPBE": -0.03, "ωB97M-V": -0.65}, {"member": "H₂O", "note": "Its own record lists a doubt.", "r²SCAN+rVV10": -0.63, "HSE06-D3(BJ)": -0.41, "rev-vdW-DF2": -0.49, "RPBE": -0.03, "ωB97M-V": -0.65}, {"member": "NH₃", "note": "Its own record lists a doubt.", "r²SCAN+rVV10": -0.65, "CCSD(T) on a cluster": -0.55, "HSE06-D3(BJ)": -0.42, "rev-vdW-DF2": -0.51, "RPBE": -0.04, "ωB97M-V": -0.66}, {"member": "none", "r²SCAN+rVV10": -0.65, "CCSD(T) on a cluster": -0.55, "HSE06-D3(BJ)": -0.42, "rev-vdW-DF2": -0.51, "RPBE": -0.04, "ωB97M-V": -0.66}], "agreement": {"margin": 0.03, "all methods but CCSD(T) on a cluster and RPBE": {"on_each_member's_sign": {"agree": 4, "disagree": 0}, "on_each_pair's_order": {"agree": 0, "disagree": 0, "too_close_to_tell": 6}}, "all methods": {"on_each_member's_sign": {"agree": 2, "disagree": 0, "too_close_to_tell": 2}, "on_each_pair's_order": {"agree": 0, "disagree": 0, "too_close_to_tell": 6}}, "HSE06-D3(BJ) against r²SCAN+rVV10": {"on_each_member's_sign": {"agree": 4, "disagree": 0}, "on_each_pair's_order": {"agree": 0, "disagree": 0, "too_close_to_tell": 6}, "mean_difference": 0.225, "mean_absolute_difference_as_percent_of_the_mean_size": 35.2, "mean_absolute_difference_in_changes_between_members_as_percent_of_their_mean_size": null}, "rev-vdW-DF2 against r²SCAN+rVV10": {"on_each_member's_sign": {"agree": 4, "disagree": 0}, "on_each_pair's_order": {"agree": 0, "disagree": 0, "too_close_to_tell": 6}, "mean_difference": 0.14, "mean_absolute_difference_as_percent_of_the_mean_size": 21.9, "mean_absolute_difference_in_changes_between_members_as_percent_of_their_mean_size": null}, "ωB97M-V against r²SCAN+rVV10": {"on_each_member's_sign": {"agree": 4, "disagree": 0}, "on_each_pair's_order": {"agree": 0, "disagree": 0, "too_close_to_tell": 6}, "mean_difference": -0.015, "mean_absolute_difference_as_percent_of_the_mean_size": 2.3, "mean_absolute_difference_in_changes_between_members_as_percent_of_their_mean_size": null}, "RPBE against r²SCAN+rVV10": {"on_each_member's_sign": {"agree": 2, "disagree": 0, "too_close_to_tell": 2}, "on_each_pair's_order": {"agree": 0, "disagree": 0, "too_close_to_tell": 6}, "mean_difference": 0.605, "mean_absolute_difference_as_percent_of_the_mean_size": 94.5, "mean_absolute_difference_in_changes_between_members_as_percent_of_their_mean_size": null}, "CCSD(T) on a cluster against r²SCAN+rVV10": {"on_each_member's_sign": {"agree": 3, "disagree": 0}, "on_each_pair's_order": {"agree": 0, "disagree": 0, "too_close_to_tell": 3}, "mean_difference": 0.0967, "mean_absolute_difference_as_percent_of_the_mean_size": 15.0, "mean_absolute_difference_in_changes_between_members_as_percent_of_their_mean_size": null}}}]}